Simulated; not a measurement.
{"formula": "Rb2CuVSe4", "space_group": "Fddd", "property": "spin–orbit splittings at the band edges", "method": {"name": "r²SCAN with spin–orbit coupling", "program": "dft", "known_error": "In our tests on 11 semiconductors with no atom heavier than tellurium, r²SCAN's split-off energies were typically 5% under the measured ones (in Carrier and Wei, arXiv:cond-mat/0403409), while its gaps are usually too narrow, and its spin splittings have had only one test against measurement (Sakano et al., arXiv:1205.3005)."}, "notes": ["The bands, and so the gap, were made self-consistent with spin–orbit coupling, with no atom moved.", "The crystal has an inversion, which with time reversal keeps every level twofold, so no band's spins are split.", "Coordinates of k are in the reciprocal axes of the conventional cell.", "The remaining notes are on the crystal's structure and ground state.", "r²SCAN+rVV10 puts Cu's and Ag's filled d levels too high, so such a compound's gap is typically 0.6 to 1.1 eV too narrow, and can close."], "values": {"r²SCAN_gap_without_the_coupling_eV": 1.2, "r²SCAN_gap_with_the_coupling_eV": 1.19, "valence_top_at": "near k = (0.52, 0.02, 0.85)", "conduction_bottom_at": "near k = (0, 0, 0.67)", "valence_spin_splitting_meV": 0, "valence_spin_splitting_coefficient_α_eV_Å": 0, "conduction_spin_splitting_meV": 0, "conduction_spin_splitting_coefficient_α_eV_Å": 0}, "structure": {"origin_choice": 2, "cell": {"a": 5.617, "b": 13.627, "c": 23.973}, "sites": [["Rb", "16g", 0.125, 0.125, 0.4451], ["Cu", "8a", 0.125, 0.125, 0.125], ["V", "8b", 0.125, 0.125, 0.625], ["Se", "32h", 0.1096, 0.2775, 0.9305]], "relaxed_in": "r²SCAN+rVV10", "starting_structure": "a calculated one, made by putting other elements into a structure from the Materials Project or the Crystallography Open Database and relaxing it with the learned potential PET-OMat"}, "ground_state": {"method": "r²SCAN+rVV10", "program": "dft", "energy_above_hull_meV_per_atom": 0, "magnetic_order": "none"}, "notes_on_the_results": {"notes": ["Without the coupling, neither edge is a threefold level that lies clear of the other bands, so no split-off energy is given."]}, "run_times": {"this_property": ["r²SCAN single point, 2 runs (16 atoms): 22 s (20 k-points) and 42 s (80 k-points) on 4 vCPUs (Intel Xeon).", "r²SCAN single point with band energies (16 atoms, 20 k-points, bands at 64 k-points): 26 s on 16 vCPUs (Intel Xeon).", "r²SCAN single point with band energies, 3 runs (16 atoms, 20 k-points): from 19 s (bands at 14 k-points) to 43 s (bands at 21 k-points) on 4 vCPUs (Intel Xeon), summing to 92 s.", "r²SCAN+SOC single point with band energies (16 atoms, 20 k-points, with a search for the band edges over many further k-points): 24 s on 16 vCPUs (AMD EPYC).", "Together these used 24 vCPU-minutes."]}}